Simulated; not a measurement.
{"formula": "PdUSe3", "space_group": "Pnma", "property": "Bader charges", "method": {"name": "r²SCAN, with Bader's analysis of the density", "program": "our DFT code", "known_error": "In our tests on over 100 crystals, our DFT code's and VASP's mean charges of an element differed by 0.01 e in the median, and by about 0.3 e at most, in perchlorates, where our DFT code's match a calculation with all the electrons."}, "notes": ["Sites are numbered by element in the order of the structure's list, and are given only where an element's atoms differ by 0.05 e or more.", "A Bader charge is not an oxidation state: in a salt it's usually smaller, and in an alloy it also counts how the atoms share the space.", "Our own script averages the atoms' charges, and gives any maximum of the density on a bond between two like atoms of a non-metal or metalloid to those atoms.", "Electrons between the atoms, as in an electride, count as an atom's unless the density has a maximum there.", "The values leave out spin–orbit coupling.", "The remaining notes are on the crystal's structure and ground state.", "A partly filled 5f shell has several states in r²SCAN, and a calculation can end in one that is up to 0.1 eV per atom above the lowest, with another gap and another ranking of the magnetic orders.", "The ground state's moments on uranium are the spins alone, without the orbital moments that spin–orbit coupling brings. The real moments on uranium, and their order, may be quite different, or they may vanish.", "r²SCAN puts the filled 5f levels of uranium too high and the empty ones too low, which can close a gap, and then makes its magnetic order unreliable.", "r²SCAN can give a metal moments that are too large, or that the real one lacks, and can choose the wrong order."], "caution": "The crystal's structure or ground state is in some doubt; see the notes after the results.", "structure": {"cell": {"a": 8.106, "b": 8.776, "c": 6.373}, "sites": [["Pd", "4a", 0, 0, 0], ["U", "4c", 0.1316, 0.25, 0.4348], ["Se", "4c", 0.4362, 0.25, 0.6666], ["Se", "8d", 0.1541, 0.5564, 0.6712]], "relaxed_in": "r²SCAN", "starting_structure": "a measured one from the Crystallography Open Database"}, "values": {"mean_charges_e": {"Pd": 0.16, "U": 2.0, "Se": -0.72}, "charges_of_unlike_sites_e": {"Se1": -0.61, "Se2": -0.78}, "mean_basin_volumes_Å3": {"Pd": 17.7, "U": 20.2, "Se": 25.1}}, "ground_state": {"method": "r²SCAN", "program": "our DFT code", "energy_above_hull_meV_per_atom": 4, "magnetic_order": "ferromagnetic", "kind_of_order_is_decided_in_this_method": false}, "notes_on_the_results": {"notes": ["The remaining notes are on the crystal's structure and ground state.", "The magnetic order is undecided, since the lowest states are too close to rank with confidence.", "The ground state's bands, in r²SCAN, touch or overlap only slightly, and that functional can close a real gap."]}, "run_times": {"this_property": ["Our DFT code, r²SCAN single point with Bader charges (20 atoms, 192 k-points, spin-polarised): 2.8 min on 16 vCPUs (AMD EPYC)."]}}